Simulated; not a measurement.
{"formula": "Li3Nb2VO6", "space_group": "C2/m", "property": "refractive index and optical absorption", "method": {"name": "r²SCAN+U by independent particles, moved to HSE06's gap, without excitons, local fields, phonons or spin–orbit coupling", "program": "dft", "known_error": "We have no test on magnets, and in our tests on 54 other crystals with direct gaps over 1.2 eV, it missed the refractive index measured below the gap by 3% on average."}, "notes": ["In a magnet one shift for all transitions is crude, and those within an ion's own shell, which colour many such crystals, are missing.", "HSE06 can hold up moments and open a false gap in a compound that is really a metal, as many with one d electron or a mixed valence are.", "The onsets share the error of HSE06's gap. In our tests on seven magnetic oxides of Ti or V, HSE06's gap was 0.9 to 2.2 eV wider than the measured one.", "The remaining notes are on the crystal's structure and ground state.", "In our tests on oxides, the gap in r²SCAN with a U missed measured ones by 0.5 eV on average, and was about as often too wide as too narrow.", "r²SCAN+U can choose the wrong magnetic order, or give one to a crystal that really has none."], "caution": "The crystal's structure or ground state is in some doubt; see the notes after the results.", "values": {"refractive_index_at_long_wavelengths": 2.91, "electronic_permittivity": 8.9, "refractive_index_at_589_nm": 3.48, "refractive_index_at_589_nm_by_polarisation": {"at 33° from c": 2.07, "at 49° from a": 2.84, "along b": 5.52}, "birefringence_at_long_wavelengths": 1.575, "birefringence_at_589_nm": 3.444, "abbe_number": null, "onset_of_direct_absorption_at_1_per_μm_eV": 1.26, "onset_above_band_gap_eV": 0.11, "onset_of_direct_absorption_at_10_per_μm_eV": 1.93, "direct_absorption_at_589_nm_per_μm": 35, "efficiency_of_an_ideal_solar_cell_0.5_μm_thick_by_direct_absorption_percent": 28.5}, "structure": {"cell": {"a": 13.538, "b": 2.884, "c": 6.078, "beta": 105.98}, "sites": [["Li", "2a", 0, 0, 0], ["Li", "4i", 0.3424, 0, 0.6604], ["Nb", "4i", 0.3225, 0, 0.1446], ["V", "2c", 0, 0, 0.5], ["O", "4i", 0.1553, 0, 0.1001], ["O", "4i", 0.159, 0, 0.5901], ["O", "4i", 0.4884, 0, 0.2637]], "relaxed_in": "r²SCAN+U (U = 1 eV on V)", "starting_structure": "a calculated one from the Alexandria database"}, "ground_state": {"method": "r²SCAN+U", "program": "dft", "energy_above_hull_meV_per_atom": 94, "magnetic_order": "antiferromagnetic", "kind_of_order_is_decided_in_this_method": false}, "notes_on_the_results": {"notes": ["Every transition is moved up by 0.60 eV, which makes the least direct gap 1.26 eV, as in HSE06. The band gap in HSE06 is 1.15 eV, and without phonons nothing is absorbed between the two.", "The transition across r²SCAN+U's least direct gap is weak: its Kane energy 2|p|²/m is 0.06 eV, as a mean over polarisations. No transition at that point up to 3.0 eV higher has a mean Kane energy of 1 eV.", "Some polarisation reaches 1 per μm at 1.26 eV, and at 1.82 eV all of them do, a spread of 0.56 eV. The first polarisation lies at 47° from a and the last at 36° from c, 85° apart.", "Up to 8 eV, the mean ε₂, smoothed by 0.1 eV, has peaks of 2.8 at 1.4 eV, 15 at 2.1 eV and 7.1 at 4.8 eV.", "Light of 589 nm lies above the direct gap, so the index there is the real part of a complex one, which we haven't tested and which can change fast with the wavelength. The mean index doesn't rise from 656 nm to 486, where it is 3.88 and 2.42, so it has no Abbe number.", "The mean indices, the absorption, its onsets and the efficiency are from n and k averaged over the three principal polarisations, whose permittivities are the eigenvalues of the complex tensor. The electronic permittivity is the mean of those eigenvalues in the static limit, and so needn't be the mean index squared. At 589 nm the three polarisations have indices of 2.07, 2.84 and 5.52, and coefficients 4πk/λ of 2.9, 5.6 and 97 per μm. The onsets that are given for single polarisations are for linear ones, which needn't be these. Where the polarisations differ much, a real film or powder can be far from their mean, depending on its grains' size and orientation.", "Sunlight (AM1.5G) offers 42.6 mA/cm² above the band gap of 1.15 eV, of which a film 500 nm thick on a mirror, with no reflection at its front, absorbs 36.4 by direct transitions. With only the radiative loss of a perfect absorber with that gap, a film's efficiency would be 28.5%.", "The remaining notes are on the crystal's structure and ground state.", "The magnetic order is undecided, since the lowest states are too close to rank with confidence."]}, "run_times": {"this_property": ["HSE06 single point with band energies (24 atoms, 40 k-points, bands at 6 k-points, spin-polarised): 91 s on 16 vCPUs (Intel Xeon).", "r²SCAN+U single point with independent-particle optics (24 atoms, 225 k-points, 171 bands, k·p interpolation between the k-points, spin-polarised): 2.8 min on 16 vCPUs (Intel Xeon).", "r²SCAN+U single point with independent-particle optics (24 atoms, 225 k-points, 1 k-point for the optics, 60 empty bands, spin-polarised): 49 s on 16 vCPUs (Intel Xeon).", "Together these used 82 vCPU-minutes."]}}